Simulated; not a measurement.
{"formula": "ScHfFeIr", "space_group": "F-43m", "property": "core-level shift in X-ray photoemission", "of": {"line": "Hf 4f", "reference": "hafnium, in space group 194"}, "method": {"name": "r²SCAN without spin–orbit coupling, with a core electron lifted to the Fermi level on one atom in a supercell of 32 atoms, and the valence electrons relaxed (ΔSCF). Our own script subtracts the reference crystal's result", "program": "VASP 6.6.1", "known_error": "Our only tests on magnets were ten lines of Fe, Co, Ni, NiO, Co₃Sn₂S₂, CuBi₂O₄ and VN (to which r²SCAN gives moments), of which divalent Cu's lay 1.5 eV below the measured one, and the others from 0.7 below to 0.4 above, while in ionic oxides without moments most lines were about 1 eV too high."}, "notes": ["A positive shift is a higher binding energy than the reference's. The initial-state part is from the level's depth in the ground state, and the screening part is positive where the hole is screened less well than in the reference. Satellites, vibrations and surfaces are left out.", "The level's depth is from the crystal's own cell, and the screening part from two runs of the supercell with the same settings, with the hole and without. There the hole's atom is a species of its own, and the others may have softer PAW files.", "The reference was calculated at its measured structure.", "The remaining notes are on the crystal's structure and ground state.", "r²SCAN puts the magnetic metals Cr, Fe and Co too low in energy beside many of their compounds, so one that has been made can seem unstable, most of all where that element is among its competing phases.", "r²SCAN can give a metal moments that are too large, or that the real one lacks, and can choose the wrong order."], "caution": "Some of these results are doubtful; see the notes after them.", "structure": {"cell": {"a": 6.383}, "sites": [["Sc", "4a", 0, 0, 0], ["Hf", "4b", 0.5, 0.5, 0.5], ["Fe", "4c", 0.25, 0.25, 0.25], ["Ir", "4d", 0.75, 0.75, 0.75]], "relaxed_in": "r²SCAN", "starting_structure": "a calculated one from the Alexandria database"}, "values": {"binding_energy_shift_eV": null, "counted_from": "the Fermi level", "reference_counted_from": "the Fermi level"}, "ground_state": {"method": "r²SCAN", "program": "our DFT code", "energy_above_hull_meV_per_atom": 86, "magnetic_order": "antiferromagnetic"}, "notes_on_the_results": {"notes": ["Without any hole, VASP's electrons ended with other moments, and so not in the crystal's own state. These numbers are that other state's, and aren't counted as this crystal's values.", "These are the figures that aren't counted. Hf: 14.61 eV, which is 0.41 higher than in hafnium: +0.11 from the level's depth in the ground state, and +0.29 from the screening of the hole.", "The spins were started in the crystal's antiferromagnetic order. The reference, hafnium, is calculated with no moments allowed, so any shift includes what the moments themselves do.", "The remaining notes are on the crystal's structure and ground state.", "In its magnetic order, a distortion strains the crystal by up to 0.5%, which is averaged out in the structure that is given."]}, "run_times": {"this_property": ["VASP, r²SCAN ground state with its core levels, 2 runs: 29 s (2 atoms, 5,733 k-points) and 13 min (8 atoms, 640 k-points, spin-polarised) on 16 vCPUs.", "VASP, r²SCAN ΔSCF core-level binding energy from a ground state and a core-hole run, 2 runs: 8.0 min (36 atoms, 48 k-points) and 40 min (32 atoms, 75 k-points, spin-polarised) on 16 vCPUs.", "Together these used 16 vCPU-hours.", "Its runs, timed or not, include those on its reference."]}}